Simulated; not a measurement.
{"formula": "YTi2Ga4", "space_group": "I4/mmm", "property": "plasma frequency and Fermi velocity", "method": {"name": "r²SCAN", "program": "The DFT code and BoltzTraP2 26.3.1", "known_error": "In our tests on 28 metals, its plasma frequencies missed the measured ones by 13% in the median and were mostly too high, most of all in the magnets Fe and FeSn, at 1.7 and 2.6 times the measured."}, "notes": ["BoltzTraP2 interpolated the bands from 90 irreducible k-points. The sums over the Fermi surface are at 300 K, without spin–orbit coupling. The plasma frequency is Drude's, unscreened. All electrons are taken to have one mean free path λ, which isn't calculated. Correlations that make electrons heavier are left out.", "These are the figures of the magnetic order that is given, and can change much with that order.", "The remaining notes are on the crystal's structure and ground state.", "r²SCAN can give a metal moments that are too large, or that the real one lacks, and can choose the wrong order."], "values": {"plasma_frequency_eV": 2.7, "rms_fermi_velocity_1e5_m_per_s": 3.11, "resistivity_times_mean_free_path_1e-16_ohm_m2": 22.6, "lowest_plasma_frequency_eV": 2.55, "highest_plasma_frequency_eV": 2.96, "resistivity_times_mean_free_path_along_best_axis_1e-16_ohm_m2": 20.0, "resistivity_times_mean_free_path_along_worst_axis_1e-16_ohm_m2": 24.2}, "structure": {"cell": {"a": 6.681, "c": 5.547}, "sites": [["Y", "2a", 0, 0, 0], ["Ti", "4d", 0, 0.5, 0.25], ["Ga", "8h", 0.3056, 0.3056, 0]], "relaxed_in": "r²SCAN", "starting_structure": "a measured one from the Crystallography Open Database"}, "ground_state": {"method": "r²SCAN", "program": "dft", "energy_above_hull_meV_per_atom": 24, "magnetic_order": "antiferromagnetic"}, "notes_on_the_results": {"notes": ["The plasma frequency is 2.55 eV in the ab plane and 2.96 along c, with a root mean square of 2.70.", "The resistivity times λ is 24.2 × 10⁻¹⁶ Ω m² in the ab plane and 20.0 along c, with a harmonic mean of 22.6."]}, "run_times": {"this_property": ["r²SCAN single point with band energies, 3 runs (14 atoms, 360 k-points, spin-polarised): from 27 s (bands at 90 k-points) to 45 s (bands at 320 k-points) on 16 vCPUs (AMD EPYC), summing to 1.7 min.", "BoltzTraP2, band interpolation and Boltzmann transport, 2 runs (14 atoms, 16 bands): 3 s (42 irreducible k-points) and 4 s (90 irreducible k-points) on 4 vCPUs (Intel Xeon).", "Together these used 28 vCPU-minutes."]}}